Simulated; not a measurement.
{"material": "amorphous W₅₅P₂₄Si₂₁", "nominal_atomic_percent": {"P": 24.0, "Si": 21.0, "W": 55.0}, "how_its_cells_were_made": "The learned potential PET-MAD-S 1.6 cooled 6 melts of about 100 atoms (starting temperature 2600 to 2700 K) at 28 to 30 K/ps, with its pressure corrected to DFT's, to 45% of their starting temperature, and then to 300 K in a few ps. VASP, in r²SCAN at one k-point, without spin, then relaxed each glass's atoms and volume at 0 K. So fast a quench leaves more disorder than a real glass has, and the composition may really crystallise or unmix.", "cell": "Number 1 of 5. One cell's values scatter about the glass's.", "atoms_in_the_cell": {"P": 24, "Si": 21, "W": 55}, "structure": {"method": "A learned potential's quench, relaxed in r²SCAN by VASP.", "cubic_cell_side_angstrom": 11.456, "positions_angstrom": {"P": [[5.68, 10.22, 0.85], [9.39, 0.43, 2.83], [8.41, 9.34, 0.34], [3.77, 2.22, 7.29], [8.55, 0.92, 10.85], [7.12, 5.4, 3.47], [5.88, 2.51, 4.01], [7.61, 3.17, 6.43], [0.32, 1.31, 11.33], [8.82, 7.97, 2.58], [6.36, 0.67, 1.43], [1.28, 3.57, 5.59], [8.22, 3.23, 1.87], [10.58, 2.43, 4.02], [0.48, 2.57, 8.39], [10.37, 5.86, 10.99], [3.6, 11.45, 10.43], [2.11, 2.97, 2.5], [4.74, 4.75, 8.39], [6.26, 8.08, 3.92], [6.51, 8.71, 9.41], [0.83, 10.15, 1.64], [1.31, 7.11, 5.14], [4.77, 5.09, 5.54]], "Si": [[2.55, 0.9, 3.63], [10.58, 9.58, 9.87], [0.83, 3.65, 11.41], [3.01, 9.19, 6.64], [1.63, 5.57, 10.37], [4.36, 4.59, 3.13], [10.43, 7.07, 7.99], [7.12, 6.55, 0.17], [2.59, 8.79, 9.12], [4.61, 3.31, 10.92], [3.28, 6.69, 2.46], [7.43, 11.19, 5.09], [0.99, 10.38, 5.04], [3.24, 9.97, 4.05], [10.94, 4.51, 2.95], [4.75, 6.81, 0.51], [0.78, 0.95, 6.54], [9.14, 6.73, 5.64], [9.65, 10.24, 7.48], [9.27, 2.84, 8.9], [6.36, 0.75, 9.08]], "W": [[6.15, 4.67, 1.37], [6.65, 6.54, 5.65], [5.26, 9.65, 5.48], [10.5, 2.76, 6.4], [10.84, 8.57, 6.0], [4.64, 8.74, 2.4], [1.54, 7.21, 7.46], [8.33, 8.94, 4.88], [10.72, 6.96, 3.69], [8.39, 1.04, 7.38], [0.39, 1.06, 2.33], [10.08, 11.07, 0.58], [8.19, 1.96, 4.33], [8.66, 5.08, 7.51], [8.83, 7.6, 10.24], [3.07, 4.77, 0.8], [8.32, 4.66, 10.37], [1.81, 5.09, 3.69], [6.64, 3.22, 8.71], [7.64, 10.2, 2.44], [5.2, 0.26, 3.68], [2.78, 4.96, 6.85], [4.87, 7.88, 7.75], [8.16, 7.98, 7.55], [6.82, 2.45, 11.36], [2.6, 1.79, 0.17], [8.97, 5.65, 1.79], [0.58, 6.05, 1.26], [1.58, 8.39, 3.15], [4.41, 9.13, 10.71], [5.77, 1.31, 6.34], [10.53, 9.8, 3.33], [0.41, 7.56, 9.95], [9.87, 2.8, 0.01], [3.6, 2.93, 4.84], [6.68, 6.16, 8.94], [11.31, 5.45, 6.08], [1.37, 10.4, 10.69], [2.72, 3.59, 9.32], [10.13, 0.03, 5.34], [2.27, 8.06, 0.5], [11.2, 4.77, 8.85], [6.85, 10.27, 7.39], [4.41, 10.67, 8.23], [3.72, 7.28, 5.1], [3.07, 10.87, 1.59], [0.9, 10.11, 7.74], [4.51, 2.29, 1.92], [2.14, 0.92, 8.71], [10.74, 8.33, 0.97], [10.71, 0.65, 9.29], [8.32, 10.39, 9.59], [3.66, 6.53, 9.63], [3.07, 0.19, 6.03], [9.03, 4.51, 4.64]]}}, "density": {"method": "The volume that VASP's r²SCAN gave after the learned potential's quench.", "known_error": "Against 31 measured amorphous metals it was 3% high on average, and its root-mean-square error in a change was 9%.", "g_per_cm3": 12.6}, "resistivity": {"method": "Calculated by the Kubo–Greenwood formula, in r²SCAN without spin, by our plane-wave PAW DFT code, at 500 eV on a shifted 3×3×3 mesh. The formula's delta function is broadened to a half-width of 0.1 eV at 1/e of its height. The conductivity is averaged over the axes. The structure is VASP's relaxed one, with no thermal motion, so the temperature enters only by the Fermi function. Spin–orbit coupling, localisation beyond the cell, and a real sample's impurities, voids and surfaces are left out.", "known_error": "It narrowly missed our bar on 93 measured amorphous metals with under 40% of Mn, Fe and Co. It was about 10% low on average, and the root-mean-square error of the logarithm was 26% (32% among films), against 53% for one constant. By a split made afterwards, the 71 that are based on transition metals give 21% against 28%, with 83% of clearly different pairs in the right order, where our bar is 85%. All ten that measure over 300 µΩ cm came out at 0.4 to 0.7 of that. Only one of the 93 held nitrogen, and none was a boride or phosphide of an early transition metal.", "cautions": ["Some of these results are doubtful; see the notes after them."], "at_300_k_microohm_cm": 239.0, "at_other_broadenings_microohm_cm": {"0.05 eV": 262.0, "0.2 eV": 217.0, "0.4 eV": 197.0}, "notes_on_the_results": {"cautions": ["In this cell, the program found no broadening at which the conductivity is level at 300 K.", "The ten checked alloys that were calculated at over 200 µΩ cm came out at 0.5 to 1.4 of their measured values, and mostly too low."]}}, "density_of_states": {"method": "Our sums over the same levels, in r²SCAN without spin, by our plane-wave PAW DFT code, each broadened by exp(−x²/s²) with s = 0.15 eV, and counting both spins.", "known_error": "It wasn't checked against measurements. A measured Sommerfeld coefficient is larger than the bare one, by the electrons' coupling to vibrations and spins.", "at_the_fermi_level_per_ev_and_atom": 0.44}, "run_times": ["r²SCAN ground state and Kubo–Greenwood sums in our DFT code (100 atoms): 159 s on 16 vCPUs (AMD EPYC)."]}